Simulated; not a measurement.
{"series": "Al(CH3)2Cl* → Al(CH3)2* + Cl* on Al₃Ti(110)", "what_changes": "the layer that covers the face", "about": "These values are gathered from the members' own records, and the series may have further members that aren't given here. A pair of members is compared in the methods that have both. The methods disagree on it if two put it in opposite orders, each by more than any stated margin, and it's otherwise too close to tell if one is within that margin. Signs are counted likewise. A percentage is null where the mean size is within the margin. Agreement between methods doesn't show that they're right.", "quantities": [{"quantity": "the top above the free molecule, in eV", "methods_and_checks": ["Plane-wave PAW DFT. rev-vdW-DF2 made the structures and vibrations, from starts that learned potentials proposed, and r²SCAN+rVV10, optB88-vdW and RPBE are single points on those structures. optB88-vdW is close kin to rev-vdW-DF2, so their agreement shows little. RPBE has no dispersion, so it binds large fragments too weakly, to the slab and to each other. A star marks what is adsorbed. Energies are electronic, with no zero-point energy unless they say so. PET-MAD ran with D3 dispersion. A covered cell keeps its whole layer, and no barrier to getting through that is counted. Against 15 barriers of small molecules on Ru, Rh, Ir and NiAl, derived from measurements (three are those of functionals that match molecular beams, one of them RPBE), the mean absolute error was 0.41 eV (46% of the mean size) in rev-vdW-DF2, 0.50 (55%) in r²SCAN+rVV10, 0.35 (39%) in optB88-vdW and 0.16 (18%) in RPBE. On average rev-vdW-DF2 put the 7 from the gas 0.56 eV (77%) too low, the 5 splittings on the surface 0.29 eV (31%) too low and the 3 recombinations 0.28 eV (22%) too high. In rev-vdW-DF2, 29 differences between them of over 0.2 eV (0.87 on average) were 58% off, and 86% had the right sign. So rev-vdW-DF2 missed our pass mark (0.2 eV and 25%, with differences under 50% off and 85% right in sign). RPBE met it. Trends between faces are barely tested. No measured case had a halogen, a precursor or a large ligand, or was on Mo or a silicide. That check is of clean faces. Among spectators only two values were checked, water's binding among O on Ru and CO's barrier to burning among O on Rh (with 0.44 of a layer, against the measured 0.5), and the mean absolute error was 0.18 eV (20% of the mean size) in rev-vdW-DF2, 0.33 (37%) in r²SCAN+rVV10, 0.18 (21%) in optB88-vdW and 0.27 (30%) in RPBE. These are too few for a pass."], "members": [{"member": "none", "note": "On the lowest proposed path DFT couldn't converge this step's saddle, so the barrier is only an estimate, which may be too high or too low.", "rev-vdW-DF2": -1.1, "r²SCAN+rVV10": -1.2, "optB88-vdW": -1.06, "RPBE": -0.25}, {"member": "CH3CH(CH3)O*, 5 in the cell, or 3.6 a nm²", "note": "Its own record lists doubts. ", "rev-vdW-DF2": -0.44, "r²SCAN+rVV10": -0.54, "optB88-vdW": -0.63, "RPBE": 1.37}, {"member": "N(CH3)2*, 5 in the cell, or 3.6 a nm²", "note": "Its own record lists doubts. ", "rev-vdW-DF2": -0.17, "r²SCAN+rVV10": -0.2, "optB88-vdW": -0.35, "RPBE": 1.16}, {"member": "I*, 9 in the cell, or 6.4 a nm²", "note": "Its own record lists doubts. ", "r²SCAN+rVV10": 0.19, "optB88-vdW": 0.16, "RPBE": 1.51}, {"member": "Br*, 12 in the cell, or 8.6 a nm²", "note": "Its own record lists doubts. ", "rev-vdW-DF2": 0.25, "r²SCAN+rVV10": 0.28, "optB88-vdW": 0.14, "RPBE": 1.31}, {"member": "CH3*, 12 in the cell, or 8.6 a nm²", "note": "Its own record lists doubts. ", "rev-vdW-DF2": 2.34, "r²SCAN+rVV10": 2.21, "optB88-vdW": 2.75, "RPBE": 4.87}, {"member": "Cl*, 14 in the cell, or 10.0 a nm²", "note": "Its own record lists doubts.", "rev-vdW-DF2": 2.45, "r²SCAN+rVV10": 2.64, "optB88-vdW": 2.54, "RPBE": 4.73}, {"member": "F*, 21 in the cell, or 15.0 a nm²", "note": "On the lowest proposed path DFT couldn't converge this step's saddle, so the barrier is only an estimate, which may be too high or too low. Its own record lists doubts. ", "rev-vdW-DF2": -1.04, "r²SCAN+rVV10": -1.15, "optB88-vdW": -1.33}, {"member": "Al*, 24 in the cell, or 17.1 a nm²", "note": "Its own record lists doubts.", "rev-vdW-DF2": -0.55, "r²SCAN+rVV10": -0.56, "optB88-vdW": -0.61, "RPBE": 0.1}]}]}